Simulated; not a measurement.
{"material": "amorphous SiO₂/largely crystalline HfO₂ with an oxide layer of 75% Eu and 25% U", "family": "dipole layers between amorphous silica and largely crystalline hafnia", "design": {"dopant": "Eu", "codopant": "U", "share": 25}, "added_cations_1e14_per_cm2": {"Eu": 5.44, "U": 1.81}, "method": "Learned potentials made this structure. NEP89 quenched the two films, and PET-MAD relaxed them, and then, with every mass set to 25 u, melted the middle of the stack at 5000 K, held it at 3200 K for 4.5 ps, cooled it to 1400 K in 9 ps and then to 100 K, and relaxed it. r²SCAN in VASP at 420 eV (PAW, Γ point, dipole correction) then relaxed it for up to 12 steps, towards 0.12 eV/Å. Atoms tagged 0 stayed where the potentials put them, and those tagged 2 moved as one body. A threshold shift is the vacuum step of a blank, which is the same stack with a layer of HfO₂, less this stack's. The learned potential is poor for open 4f shells, so it melted Y in place of Eu, and only the DFT relaxation tells the two apart. There Eu is trivalent, with its 4f electrons held in the core, so their levels are left out of the gap. Our DFT code has no PAW file of Eu, Gd or Yb with 4f in the core, so VASP calculated these cells. The undoped ones are our DFT code's.", "check_against_measurements": "This method missed its check: for six elements, differences between mean shifts were 0.32 V off, where 0.25 was allowed and predicting no change gives 0.44. That supports a large change's direction, and not its size. The other quantities are unchecked. No measured shift was compared for Eu. No measured shift was compared for U.", "limits": "There is no silicon channel, gate metal or fixed charge, and the layer was put at the interface by hand. The potentials have no explicit long-range electrostatics. PET-MAD's energies favour large dipoles more than r²SCAN's do, so it probably exaggerates differences between layers. The slab's free faces can set its gap. The melt's height is fixed by an assumed volume for each oxide, which the added thickness mostly repeats.", "note": "This is one small glass. Its step scatters from glass to glass by 0.6 to 1.2 V, depending on the layer, so only the mean of many is a prediction. A state's shares are of its weight inside VASP's PAW spheres, and another division would give other shares.", "zero_of_the_shifts": "The blank only adds HfO₂ to HfO₂, which should shift nothing, yet its vacuum step lies 0.26 ± 0.05 V from that of the stack with no layer, for an unknown cause. So the zero of these shifts is unsure by about that much, and those from the blank were mostly more negative than the measured ones.", "threshold_shift_of_all_cells_V": {"mean": -0.337, "standard_error": 0.071, "cells": 123, "mean_from_the_stack_with_no_layer": -0.099}, "r2SCAN": {"vacuum_step_hafnia_less_silica_eV": -0.634, "slab_gap_eV": 0.949, "highest_filled_state_shares": {"Si": 0.0, "O": 0.92, "Hf": 0.08, "Eu": 0.0, "U": 0.0}, "lowest_empty_state_shares": {"Si": 0.0, "O": 0.01, "Hf": 0.0, "Eu": 0.0, "U": 0.99}, "threshold_shift_V": -0.526, "largest_force_left_eV_per_angstrom": 0.268, "dopants": {"Eu": {"effective_coordination_number": 5.32, "oxygen_bond_angstrom": 2.285, "share_of_its_oxygens_on_Si": 0.58, "share_of_its_oxygens_on_Hf": 0.5}, "U": {"effective_coordination_number": 4.67, "oxygen_bond_angstrom": 2.018, "share_of_its_oxygens_on_Si": 0.4, "share_of_its_oxygens_on_Hf": 0.5}}, "Si_O_Si_bridges": 38, "oxygens_on_one_Si": 20, "O_O_bonds": 0}, "structure_from_the_learned_potentials": {"cell_angstrom": [10.5, 10.5, 30.0], "elements": "Si Si O O Si O Si O Si Si O O O O O O Si O O Si O O Si O O O O O Si O O O O Si O O Si Si O O Si O Si Si O O Si Si O O O O O O Si O O O O O O O Si O O Si O Si Si O O Si O O O O O O Hf O Hf O O O Hf O O O O O O O Hf O O Hf O O O Hf O Hf Hf Hf Hf O Hf O Hf Hf O Hf O O O O O Hf O O Hf Hf O O Hf Hf O O O O O O O O O Hf Hf O O O Hf O Hf Hf Eu O O O Eu Eu O O O O U Eu O Eu U O Eu O O O O O O", "tags": "01010000111000011101111001001111111001100001110001010110001110011110111022211112211121111122122211112122122121122121211221212111121112221121111211111111111111111111111", "positions_angstrom": [[4.026, 0.804, 6.211], [9.212, 4.093, 10.737], [7.85, 9.579, 5.365], [7.218, 7.145, 10.0], [6.425, 9.243, 6.123], [7.815, 1.216, 8.579], [9.622, 6.257, 6.041], [5.628, 2.714, 8.859], [4.19, 7.571, 10.98], [2.96, 2.272, 10.913], [0.248, 6.11, 12.689], [0.784, 2.546, 5.52], [5.471, 4.987, 5.572], [0.204, 5.222, 5.34], [9.85, 6.064, 7.659], [4.71, 7.304, 9.439], [7.069, 2.246, 9.577], [1.905, 9.494, 9.071], [6.724, 6.075, 7.633], [6.09, 6.438, 9.108], [0.074, 4.44, 9.874], [3.512, 3.66, 10.207], [2.709, 3.024, 13.631], [9.876, 7.841, 5.694], [8.093, 5.905, 5.531], [5.01, 8.641, 11.776], [2.8, 4.302, 5.46], [1.184, 4.244, 7.533], [7.802, 6.762, 11.463], [9.501, 3.243, 12.071], [1.446, 6.577, 8.974], [2.036, 1.628, 9.72], [2.26, 4.534, 14.064], [4.686, 3.957, 9.149], [5.673, 5.047, 9.816], [3.598, 0.368, 7.745], [8.024, 10.09, 8.489], [3.282, 8.024, 15.077], [3.98, 6.139, 11.967], [4.524, 2.376, 6.055], [1.084, 0.961, 5.824], [5.212, 10.276, 5.739], [9.383, 9.387, 5.935], [9.452, 9.161, 11.126], [4.195, 2.433, 17.913], [2.153, 0.888, 18.154], [1.238, 4.073, 5.921], [2.177, 0.593, 8.534], [4.113, 4.438, 7.712], [9.163, 9.8, 20.235], [6.049, 7.687, 5.724], [5.665, 4.878, 15.85], [2.629, 0.649, 5.343], [8.408, 9.674, 9.992], [8.87, 3.115, 13.611], [6.734, 9.429, 7.725], [9.28, 9.691, 7.54], [1.032, 0.646, 7.411], [8.131, 3.497, 9.701], [2.862, 9.579, 15.081], [10.485, 8.158, 10.355], [10.432, 10.447, 5.242], [4.257, 4.004, 6.155], [6.859, 1.62, 11.006], [6.761, 6.431, 12.639], [1.448, 8.078, 9.688], [10.218, 10.166, 12.066], [0.467, 5.274, 8.553], [2.344, 10.076, 19.101], [8.459, 8.163, 12.04], [4.319, 3.198, 13.433], [6.55, 6.152, 6.038], [5.468, 9.923, 23.946], [7.934, 8.504, 22.603], [2.918, 10.046, 24.059], [0.716, 3.336, 17.433], [1.064, 3.18, 20.27], [0.243, 1.382, 22.13], [9.715, 3.836, 20.389], [10.441, 10.074, 24.102], [9.77, 1.5, 23.749], [7.209, 8.505, 15.579], [0.253, 8.361, 22.117], [0.738, 5.978, 17.024], [9.537, 4.837, 23.616], [6.531, 1.351, 18.137], [9.514, 4.28, 14.606], [8.127, 3.419, 16.87], [3.147, 4.883, 18.636], [9.043, 6.903, 20.658], [3.03, 6.704, 23.987], [7.958, 4.652, 22.432], [2.331, 3.003, 18.693], [0.533, 3.163, 23.896], [8.403, 6.529, 24.077], [6.69, 10.108, 22.376], [7.235, 3.36, 13.464], [8.47, 10.294, 17.226], [5.325, 5.065, 21.942], [6.115, 3.383, 17.219], [5.498, 1.447, 22.14], [5.38, 8.533, 19.774], [4.173, 8.386, 23.497], [1.863, 3.159, 22.37], [9.004, 8.43, 16.453], [2.686, 8.413, 22.083], [1.574, 10.109, 22.453], [9.232, 4.908, 18.856], [4.225, 1.2, 23.75], [5.118, 1.682, 19.798], [1.404, 6.751, 20.194], [9.595, 8.179, 23.654], [0.343, 6.589, 23.958], [5.341, 8.552, 21.805], [2.763, 4.951, 22.142], [8.399, 6.319, 16.699], [5.75, 1.89, 24.758], [4.925, 5.062, 19.88], [3.653, 2.95, 20.375], [8.62, 3.109, 24.458], [6.899, 6.478, 22.56], [7.981, 6.582, 19.005], [8.009, 1.019, 23.028], [0.146, 4.825, 21.979], [4.292, 5.087, 23.651], [10.458, 8.306, 20.019], [6.476, 0.072, 14.098], [6.093, 3.403, 19.594], [9.555, 7.846, 18.316], [3.449, 3.164, 23.821], [6.502, 10.438, 20.294], [6.443, 6.671, 20.484], [5.071, 9.806, 16.747], [5.521, 6.916, 23.934], [2.703, 1.295, 22.228], [1.656, 6.613, 22.389], [6.664, 0.187, 16.151], [1.39, 10.047, 20.406], [5.981, 4.442, 24.438], [3.956, 10.115, 19.527], [2.252, 6.715, 18.261], [8.755, 2.213, 20.015], [8.189, 0.546, 19.143], [6.81, 2.957, 23.518], [3.575, 0.834, 16.242], [5.622, 1.931, 15.78], [6.186, 5.421, 18.268], [6.773, 8.173, 18.382], [5.677, 7.045, 16.667], [0.406, 0.25, 14.009], [1.757, 8.731, 18.39], [4.81, 7.544, 14.589], [2.265, 1.806, 14.589], [10.227, 9.111, 15.175], [2.002, 5.946, 12.505], [5.785, 1.619, 12.78], [2.54, 7.806, 10.919], [5.651, 4.902, 13.749], [9.757, 4.623, 16.686], [2.28, 7.321, 13.995], [6.414, 8.553, 13.435], [9.335, 1.695, 14.206], [4.149, 7.111, 19.196], [4.016, 1.272, 11.5], [8.758, 5.546, 11.223], [2.013, 2.873, 12.128], [3.322, 7.27, 16.552]]}, "structure_after_r2SCAN": {"cell_angstrom": [10.5, 10.5, 30.0], "elements": "Si Si O O Si O Si O Si Si O O O O O O Si O O Si O O Si O O O O O Si O O O O Si O O Si Si O O Si O Si Si O O Si Si O O O O O O Si O O O O O O O Si O O Si O Si Si O O Si O O O O O O Hf O Hf O O O Hf O O O O O O O Hf O O Hf O O O Hf O Hf Hf Hf Hf O Hf O Hf Hf O Hf O O O O O Hf O O Hf Hf O O Hf Hf O O O O O O O O O Hf Hf O O O Hf O Hf Hf Eu O O O Eu Eu O O O O U Eu O Eu U O Eu O O O O O O", "tags": "01010000111000011101111001001111111001100001110001010110001110011110111022211112211121111122122211112122122121122121211221212111121112221121111211111111111111111111111", "positions_angstrom": [[4.026, 0.804, 6.211], [9.173, 4.125, 10.73], [7.85, 9.579, 5.365], [7.174, 7.215, 9.982], [6.425, 9.243, 6.123], [7.815, 1.216, 8.579], [9.622, 6.257, 6.041], [5.628, 2.714, 8.859], [4.156, 7.619, 10.931], [2.874, 2.355, 10.899], [0.152, 6.168, 12.594], [0.784, 2.546, 5.52], [5.471, 4.987, 5.572], [0.204, 5.222, 5.34], [9.85, 6.064, 7.659], [4.672, 7.3, 9.398], [7.06, 2.234, 9.576], [1.894, 9.503, 9.042], [6.724, 6.075, 7.633], [6.074, 6.464, 9.091], [0.056, 4.474, 9.891], [3.525, 3.683, 10.191], [2.58, 3.195, 13.575], [9.876, 7.841, 5.694], [8.093, 5.905, 5.531], [4.959, 8.732, 11.68], [2.8, 4.302, 5.46], [1.184, 4.244, 7.533], [7.773, 6.82, 11.436], [9.444, 3.318, 12.09], [1.452, 6.57, 8.976], [2.013, 1.666, 9.689], [2.139, 4.722, 14.0], [4.703, 3.97, 9.14], [5.685, 5.065, 9.809], [3.598, 0.368, 7.745], [8.024, 10.09, 8.489], [3.069, 8.181, 14.93], [3.914, 6.206, 11.922], [4.524, 2.376, 6.055], [1.084, 0.961, 5.824], [5.212, 10.276, 5.739], [9.383, 9.387, 5.935], [9.458, 9.176, 11.089], [3.965, 2.68, 17.853], [1.919, 1.142, 18.148], [1.238, 4.073, 5.921], [2.177, 0.593, 8.534], [4.113, 4.438, 7.712], [8.938, 10.022, 20.185], [6.049, 7.687, 5.724], [5.379, 5.04, 15.922], [2.629, 0.649, 5.343], [8.39, 9.68, 9.987], [8.78, 3.214, 13.619], [6.734, 9.429, 7.725], [9.28, 9.691, 7.54], [1.032, 0.646, 7.411], [8.118, 3.485, 9.7], [2.605, 9.728, 14.93], [10.467, 8.156, 10.31], [10.432, 10.447, 5.242], [4.257, 4.004, 6.155], [6.807, 1.604, 11.0], [6.72, 6.53, 12.606], [1.425, 8.092, 9.641], [10.239, 10.217, 11.976], [0.467, 5.274, 8.553], [2.135, 10.315, 19.067], [8.484, 8.19, 12.017], [4.182, 3.371, 13.404], [6.55, 6.152, 6.038], [5.241, 10.149, 23.889], [7.707, 8.73, 22.547], [2.691, 10.273, 24.003], [0.484, 3.522, 17.406], [0.826, 3.453, 20.213], [0.019, 1.624, 22.075], [9.487, 4.06, 20.377], [10.214, 10.3, 24.046], [9.543, 1.726, 23.693], [7.007, 8.68, 15.618], [0.035, 8.58, 22.075], [0.566, 6.152, 17.048], [9.31, 5.064, 23.56], [6.288, 1.521, 18.136], [9.416, 4.376, 14.612], [7.898, 3.614, 16.852], [2.989, 5.141, 18.672], [8.828, 7.11, 20.644], [2.802, 6.93, 23.93], [7.731, 4.878, 22.376], [2.144, 3.255, 18.679], [0.306, 3.389, 23.839], [8.176, 6.756, 24.02], [6.462, 10.334, 22.32], [7.153, 3.509, 13.46], [8.285, 10.506, 17.198], [5.106, 5.314, 21.876], [5.896, 3.562, 17.226], [5.27, 1.674, 22.084], [5.211, 8.815, 19.717], [3.946, 8.612, 23.441], [1.636, 3.385, 22.314], [8.803, 8.62, 16.458], [2.459, 8.639, 22.027], [1.347, 10.336, 22.396], [9.007, 5.112, 18.835], [3.998, 1.426, 23.694], [4.867, 1.882, 19.802], [1.216, 7.02, 20.123], [9.368, 8.405, 23.598], [0.116, 6.816, 23.902], [5.095, 8.807, 21.737], [2.536, 5.177, 22.086], [8.266, 6.501, 16.658], [5.523, 2.116, 24.701], [4.785, 5.386, 19.809], [3.338, 3.016, 20.337], [8.393, 3.336, 24.402], [6.672, 6.704, 22.503], [7.798, 6.812, 18.979], [7.782, 1.246, 22.972], [-0.072, 5.064, 21.939], [4.065, 5.313, 23.595], [10.228, 8.532, 20.006], [6.35, 0.225, 14.155], [5.777, 3.635, 19.525], [9.38, 8.047, 18.302], [3.222, 3.39, 23.764], [6.295, 10.658, 20.255], [6.219, 6.947, 20.435], [4.851, 9.927, 16.744], [5.294, 7.142, 23.877], [2.476, 1.521, 22.172], [1.429, 6.84, 22.332], [6.463, 0.329, 16.175], [1.163, 10.244, 20.357], [5.754, 4.669, 24.381], [3.747, 10.38, 19.495], [2.055, 6.954, 18.203], [8.514, 2.448, 19.964], [7.977, 0.771, 19.102], [6.583, 3.183, 23.462], [3.359, 1.022, 16.223], [5.445, 2.077, 15.778], [6.093, 5.657, 18.271], [6.646, 8.444, 18.38], [5.366, 7.308, 16.71], [0.341, 0.306, 13.984], [1.639, 8.973, 18.299], [4.626, 7.75, 14.508], [2.098, 2.0, 14.526], [10.017, 9.158, 15.119], [1.91, 6.01, 12.371], [5.688, 1.767, 12.797], [2.51, 7.862, 10.876], [5.528, 5.081, 13.785], [9.566, 4.81, 16.688], [2.155, 7.438, 13.774], [6.368, 8.702, 13.388], [9.194, 1.769, 14.191], [4.039, 7.41, 18.95], [3.826, 1.319, 11.603], [8.686, 5.579, 11.162], [1.922, 3.091, 12.049], [3.012, 7.433, 16.395]]}, "run_times": ["melt and quench of 2 cells with the learned potential PET-MAD, 64 runs (167 atoms): 3,577 to 6,317 s each on 4 vCPUs (AMD EPYC, Intel Xeon).", "r²SCAN relaxation in VASP, 128 runs (167 atoms): 1,064 to 16,756 s each on 16 vCPUs (AMD EPYC, Intel Xeon).", "HSE06 single point in VASP, 4 runs (167 atoms): 1,799 to 2,546 s each on 16 vCPUs (AMD EPYC)."]}